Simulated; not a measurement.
{"film": "amorphous In–Ga–Zn oxide (In:Ga:Zn = 2:2:1)", "defect": "one added H", "method": "Plane-wave PAW DFT in VASP 6.6.1, with the potentials In_d, Ga_d_GW, Zn, O and H, at 450 eV, in a periodic amorphous cell of about 72 metal atoms, made self-consistent at the one k-point (¼, ¼, ¼). Each run begins with a rough one in PBEsol, which in a charged cell gives a BRMIX warning, as it starts from neutral atoms. Every run is a single point at a structure that r²SCAN relaxed in our DFT code, in a cell that a learned potential had quenched. A defect's structure is a minimum from a search about one site. It needn't be the lowest there, nor its charge the stable one. The cell has one defect for about 100 O, and a uniform background cancels any charge. Its O are matched to the perfect film's by the least movement, which also names any vacant site, and a distance from the defect is from the nearest of that site and its H. r²SCAN and LAK are meta-GGAs, and HSE06 is a screened hybrid. A shift is a core electron's binding energy, as XPS sees it, less its element's mean in the perfect cell. An initial-state shift has no hole, and is that of the depth of r²SCAN's 1s level, for the metals too. A shift with the hole comes from the cost in total energy of taking an electron from one atom's O 1s, In 3d, Ga 2p or Zn 2p shell and out of the cell, while the valence electrons relax, without spin, and the atoms and the other core electrons are held. That cost less the 1s level's depth is set against its mean over eight O, or two atoms of that metal, drawn at random from the perfect cell, and the difference is added to the initial-state shift. A defect's cell is aligned with the perfect one on the levels of the half of the atoms that lie furthest from the defect. The atoms described are any hydroxyl's O, the nearest metal to any H on metal and, where electrons are trapped, the nearby metal or pair of metals whose spheres gain most s electrons in r²SCAN. Beside an H, those must also match the metals that hold the electrons in our DFT code. If that leaves no O or no metal, the most changed one is added, which is that within 4 Å whose 1s level the defect moves most, up or down. In, Ga and Zn count as bonded to O within 2.65, 2.35 and 2.5 Å, and to H within 2.45, 2.2 and 2.25, and H to O within 1.3.", "film's_making": "The film is modelled by 8 cubic, periodic and stoichiometric cells of 168 atoms, with no surface and no hydrogen of their own. A learned potential cooled each from a melt, at 10 K/ps from 1,900 to 700 K, at no pressure. r²SCAN relaxed the cells to zero pressure, though a cube keeps a shear stress of about 1 GPa, and aged them: it put a vacancy (neutral, and +2) or a proton at each O, or a hydride beside each metal atom, relaxed, undid that and relaxed again, and kept any form that was over 0.04 eV lower with no O–O or metal–metal bond. A wider search can still find lower ones. A sputtered or ALD film isn't made so, and its structure may differ.", "known_errors": "An initial-state shift can have the wrong sign beside a defect: in our first 450 or so defects, r²SCAN's hole added 0.4 to 1.0 eV at a hydroxyl, and took 0.3 to 1.0 eV from a metal with trapped electrons, 0.2 ± 0.1 from a hydride's metal and 0.1 ± 0.2 from an O beside a vacancy. Beside a charged defect that was alone, with no free carriers, the shifts would be roughly 0.2 eV higher for each positive charge and lower for each negative one, which can be 100% of them, and that isn't added. The few drawn atoms leave the zero of the shifts with a hole unsure by about 0.04 eV, or 8% of a shift of 0.5 eV. In five defects' cells, a cutoff of 600 eV or four k-points moved r²SCAN's shifts by at most 0.01 eV, or 2% of their mean size. Between gases, such shifts were within about 5% of those of PySCF with all electrons, though each metal had only two or three gases. No larger cell was tried, and no second code has repeated a film.", "lab_check": "Against hydroxyls' measured O 1s shifts in eight crystalline hydroxides and oxyhydroxides, r²SCAN's were 14% (0.16 eV) off on average, mostly too small, which passes our bar of 25%. LAK's and HSE06's were 12% off. In amorphous InGaZnO₄, ZnGa₂O₄ and ZnAl₂O₄, seven separations of O 1s from a metal's line, less the same in that metal's own oxide, were 92% (0.23 eV) off in r²SCAN, which misses that bar, though the sources themselves scatter by 0.1 to 0.3 eV. The shifts of metal–metal bonds in GaSe and InSe had the right sign and were 33% too small, but are too few for a test. No shift at a vacancy or a hydride was checked.", "series": "XPS shifts: added H atoms in amorphous In–Ga–Zn oxide (In:Ga:Zn = 2:2:1)", "cell": {"name": "cell 2, site 127", "atoms_with_no_defect": "In28 Ga28 Zn14 O98", "side_Å": 12.9, "film's_density_g/cm³": 5.88}, "charge": "−1", "hydrogen_is": "a hydroxyl", "atoms_within_4_Å_of_the_defect_or_described_below,_by_their_numbers_in_this_cell,_xyz_in_Å": "H 168: 0.00 0.00 0.00; O 150: -0.76 0.59 -0.12; O 94: 1.60 0.87 1.07; O 88: 0.32 -2.31 -0.22; Zn 61: -0.30 1.39 -2.01; Ga 36: 0.12 1.99 1.49; O 136: 0.94 -0.11 -2.41; In 11: -2.47 -0.38 0.92; O 123: -1.02 -1.40 2.06; Ga 30: 0.60 -2.23 1.58; Ga 48: 0.77 -1.85 -1.97; Ga 40: 2.65 1.34 -0.35; O 159: 1.56 2.53 -1.30; O 115: 0.05 1.26 3.23; O 127: -1.93 0.57 -2.89; O 85: 1.95 -1.50 2.53; Ga 32: -1.29 -3.23 -0.67; O 149: -2.76 -2.27 -0.16; O 86: -0.91 -2.53 -2.38; O 79: -3.61 0.83 -0.33; O 90: 3.60 0.21 -1.44; In 22: 2.14 0.50 3.20; In 24: -1.94 3.42 0.49", "about_this_form": ["Its H is bonded as at charge +1, and metals nearby trap the two further electrons. Except in Ga-rich films with no In, such forms nearly always lie over their site's form at +1 in HSE06, even with the Fermi level at the conduction edge."], "atoms": [{"line": "O 1s of atom 150", "is": "a hydroxyl's O", "neighbours_(and_how_many_O_each_metal_has)": "Zn at 2.10 Å (5 O), In at 2.23 Å (5 O), Ga at 2.30 Å (4 O); H at 0.970 Å", "from_the_defect_Å": 0.97, "in_the_perfect_film": "Ga at 1.88 Å (4 O), In at 2.13 Å (5 O), Zn at 2.23 Å (5 O), In at 2.36 Å (5 O)", "moved_from_there_Å": 0.95, "initial-state_shift_in_r²SCAN_eV": 0.71, "of_which_the_change_from_the_perfect_film_eV": -0.25, "shift_with_the_hole_eV": {"r²SCAN": 1.11, "LAK": 1.2, "HSE06": 1.1}}, {"line": "In 3d of atom 24", "is": "a metal with a share of the trapped electrons", "neighbours": "O at 2.15, 2.17 and 2.36 Å; nearest metal Ga at 2.69 Å", "from_the_defect_Å": 3.96, "in_the_perfect_film": "O at 2.05, 2.13, 2.14, 2.16 and 2.37 Å; nearest metal Ga at 3.04 Å", "moved_from_there_Å": 1.02, "s_electrons_gained_in_r²SCAN": 0.21, "initial-state_shift_in_r²SCAN_eV": 0.55, "of_which_the_change_from_the_perfect_film_eV": -0.16, "shift_with_the_hole_eV": {"r²SCAN": 0.0, "LAK": 0.02, "HSE06": -0.01}}], "other_atoms_within_4_Å": {"columns": "the atom (and its neighbours), its distance from the defect in Å, its initial-state shift in r²SCAN, and the change in that from the perfect film, in eV", "rows": ["O 94 (InGa2) 2.11 -0.29 -0.05", "O 88 (Ga3) 2.34 0.81 0.04", "Zn 61 (5 O) 2.46 0.26 -0.20", "Ga 36 (4 O) 2.49 0.16 0.21", "O 136 (Ga2Zn) 2.58 0.35 -0.11", "In 11 (5 O) 2.66 0.12 -0.46", "O 123 (In2Ga) 2.69 -0.15 -0.15", "Ga 30 (4 O) 2.80 -0.06 -0.06", "Ga 48 (4 O) 2.82 0.50 0.04", "Ga 40 (4 O) 2.99 -0.35 0.03", "O 159 (InGaZn2) 3.24 0.01 -0.09", "O 115 (InGa3, was InGa2) 3.47 -0.04 0.12", "O 127 (Ga2Zn) 3.52 -0.01 -0.18", "O 85 (In2Ga) 3.53 -0.45 -0.03", "Ga 32 (4 O) 3.54 0.53 -0.01", "O 149 (InGa2) 3.58 0.54 -0.14", "O 86 (Ga3) 3.59 0.59 0.02", "O 79 (InGaZn, was In2GaZn) 3.72 -0.09 -0.70", "O 90 (Ga2Zn) 3.88 -0.01 0.02", "In 22 (6 O) 3.89 -0.42 0.01"]}, "initial-state_shifts_in_r²SCAN_of_the_cell's_97_O_other_than_a_hydroxyl's": {"mean_change_from_the_perfect_film_of_the_12_within_4_Å_eV": -0.1, "greatest_eV": {"here": 0.81, "at_the_same_sites_in_the_perfect_film": 0.77}, "number_over_+0.8_eV": {"here": 1, "at_the_same_sites_in_the_perfect_film": 0}}, "rough_addition_to_the_shifts_beside_the_defect_if_it_were_alone,_with_no_background_or_free_carriers,_as_a_point_charge_in_the_film's_calculated_static_permittivity_eV": -0.21, "mean_seconds_for_one_hole_on_16_vCPUs,_with_the_last_two_starting_from_r²SCAN's_orbitals": {"the start in PBEsol": 296, "r²SCAN": 501, "LAK": 556, "HSE06": 2874}, "run_times": ["r²SCAN ground state, with core levels and field gradients, in VASP, 2 runs (168 to 169 atoms): 483 to 610 s each on 16 vCPUs (AMD EPYC, Intel Xeon).", "single points with a core hole in r²SCAN, then LAK, then HSE06, in VASP, 2 runs (169 atoms): 4,157 to 4,300 s each on 16 vCPUs (AMD EPYC).", "LAK ground state, with core levels and field gradients, in VASP (169 atoms): 576 s on 16 vCPUs (AMD EPYC).", "HSE06 ground state, with core levels and field gradients, in VASP (169 atoms): 3,995 s on 16 vCPUs (AMD EPYC)."]}